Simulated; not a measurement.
{"formula": "SrAg4In2Al", "space_group": "R-3m", "property": "relaxed structure and formation energy", "method": {"name": "r²SCAN", "program": "dft", "known_error": "On alloys and other crystals with few anions or none in our tests, it missed measured formation enthalpies by 0.05 eV per atom and volumes by 1.5% on average. Its competing phases and elements may have used any of our builds. Put on one zero, their energies agreed within 0.13 meV per atom in nine of ten, but about one magnetic run in fifty ended in another state."}, "notes": ["A learned potential took the relaxation's first steps, and DFT finished it. No distortion of lower symmetry was looked for, except any that an order of spins or orbitals brings, so the crystal may be unstable against one.", "The hull is built from a list of measured and predicted phases of these elements, in the same method. Most of those were relaxed by a learned potential and then loosely by DFT, which in a few left the potential's cell as it was.", "In our tests the cohesive energies of 22 transition metals missed by 0.4 eV per atom on average, and a compound carries its elements' errors in proportion.", "The states at the Fermi level are averaged over about 0.1 eV.", "A label such as Ag1 counts that element's sites, in the structure's order.", "The formation energy is relative to fcc Sr (ferromagnetic in r²SCAN, unlike the real metal; the moments lower that metal by about 8 meV per Sr atom), fcc Ag, tetragonal In and fcc Al.", "Our list of phases has no other structure of this formula, so none was compared."], "values": {"formation_energy_eV_per_atom": -0.15, "energy_above_hull_meV_per_atom": 122, "cohesive_energy_eV_per_atom": 2.86, "band_gap_eV": 0.0, "states_at_fermi_level_per_eV_per_atom": 0.32, "unenhanced_sommerfeld_coefficient_mJ_per_K2_per_mol_of_atoms": 0.75, "density_g_per_cm3": 7.21, "volume_Å3_per_atom": 22.32, "magnetic_order": "none", "dimensions_of_bonding": 3, "is_polar": false, "nearest_neighbours_Å": {"Ag–Al": 2.62, "Ag–In": 2.71, "Sr–Ag": 3.43}, "neighbours": {"Sr": "6 Ag at 3.43 Å and 6 In at 3.64 Å", "Ag1": "3 Al at 2.79 Å, 4 In (1 at 3.02 and 3 at 3.11 Å) and 6 Ag (3 at 3.06 and 3 at 3.29 Å)", "Ag2": "1 Al at 2.62 Å, 3 In at 2.71 Å, 3 Ag at 3.29 Å and 3 Sr at 3.43 Å", "In": "7 Ag (3 at 2.71, 1 at 3.02 and 3 at 3.11 Å), 3 Al at 3.53 Å and 3 Sr at 3.64 Å", "Al": "8 Ag (2 at 2.62 and 6 at 2.79 Å) [cube]"}, "lowest_mixture_of_other_formulas": [{"formula": "Ag4Al", "space_group": "P2_13", "share_of_atoms": 0.625, "formation_energy_eV_per_atom": -0.062, "structure_is_by_analogy": true}, {"formula": "SrIn2", "space_group": "P6_3/mmc", "share_of_atoms": 0.375, "formation_energy_eV_per_atom": -0.621, "structure_is_from": "the Materials Project"}], "energy_above_that_mixture_meV_per_atom": 122}, "structure": {"cell": {"a": 4.666, "c": 28.414}, "sites": [["Sr", "3a", 0, 0, 0], ["Ag", "6c", 0, 0, 0.141], ["Ag", "6c", 0, 0, 0.408], ["In", "6c", 0, 0, 0.2472], ["Al", "3b", 0, 0, 0.5]], "relaxed_in": "r²SCAN", "before_relaxation": {"source": "a calculated one from the Alexandria database", "space_group": "R-3m", "cell": {"a": 4.718, "c": 28.455}, "sites": [["Sr", "3a", 0, 0, 0], ["Ag", "6c", 0, 0, 0.1403], ["Ag", "6c", 0, 0, 0.4063], ["In", "6c", 0, 0, 0.2484], ["Al", "3b", 0, 0, 0.5]]}}, "notes_on_the_results": {"notes": ["No lower state came from starting with parallel spins."]}, "run_times": {"relaxation_and_ground_state": ["The learned potential PET-MAD, first guess at the structure, which DFT may not use (8 atoms): 12 s on 4 vCPUs (AMD EPYC).", "r²SCAN single point, 5 runs (8 atoms): from 9 s (242 k-points, light settings) to 24 s (578 k-points) on 4 vCPUs (Intel Xeon), summing to 85 s.", "r²SCAN relaxation (8 atoms, 256 k-points, 5 steps): 9 s on 16 vCPUs (AMD EPYC).", "r²SCAN single point with band energies (8 atoms, 338 k-points, bands at 154 k-points): 8 s on 16 vCPUs (AMD EPYC).", "Together these used 11 vCPU-minutes."]}}